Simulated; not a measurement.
{"formula": "NaW2O2Br6", "space_group": "Imm2", "property": "plasma frequency and Fermi velocity", "method": {"name": "r²SCAN+U+rVV10 (U = 3 eV on W)", "program": "The DFT code and BoltzTraP2 26.3.1", "known_error": "In our tests on 28 metals, its plasma frequencies missed the measured ones by 13% in the median and were mostly too high, most of all in the magnets Fe and FeSn, at 1.7 and 2.6 times the measured."}, "notes": ["BoltzTraP2 interpolated the bands from 314 irreducible k-points. The sums over the Fermi surface are at 300 K, without spin–orbit coupling. The plasma frequency is Drude's, unscreened. All electrons are taken to have one mean free path λ, which isn't calculated. Correlations that make electrons heavier are left out.", "These figures depend on the U, and this method can leave a real Mott insulator metallic.", "These are the figures of the magnetic order that is given, and can change much with that order.", "The remaining notes are on the crystal's structure and ground state.", "The magnetic orders were compared without spin–orbit coupling, which is strong on W, and can change which is lowest.", "r²SCAN+U+rVV10 can choose the wrong magnetic order, or give one to a crystal that really has none.", "A U can give moments to a compound with one d electron that really has none, as it does the metal SrVO₃, and VO₂, whose ions really pair.", "With a U, an order of the d orbitals can distort a crystal far more than it really does."], "caution": "Some of these results are doubtful; see the notes after them.", "structure": {"cell": {"a": 3.779, "b": 12.744, "c": 11.083}, "sites": [["Na", "2a", 0, 0, 0], ["W", "2b", 0, 0.5, 0.1702], ["W", "2b", 0, 0.5, 0.8204], ["O", "2a", 0, 0, 0.3241], ["O", "2a", 0, 0, 0.6606], ["Br", "4d", 0, 0.3594, 0.995], ["Br", "4d", 0, 0.3601, 0.6588], ["Br", "4d", 0, 0.3616, 0.3313]], "relaxed_in": "r²SCAN+U+rVV10 (U = 3 eV on W)", "starting_structure": "a calculated one from the Materials Project"}, "values": {"plasma_frequency_eV": 1.82, "rms_fermi_velocity_1e5_m_per_s": 5.68, "resistivity_times_mean_free_path_1e-16_ohm_m2": 91.1, "lowest_plasma_frequency_eV": 0.05, "highest_plasma_frequency_eV": 3.15, "resistivity_times_mean_free_path_along_best_axis_1e-16_ohm_m2": 30.4, "resistivity_times_mean_free_path_along_worst_axis_1e-16_ohm_m2": null}, "ground_state": {"method": "r²SCAN+U+rVV10", "program": "dft", "energy_above_hull_meV_per_atom": 16, "magnetic_order": "antiferromagnetic"}, "notes_on_the_results": {"notes": ["The plasma frequency is 3.15 eV along a, 0.06 along b and 0.05 along c, with a root mean square of 1.82. On their own k-mesh, these sums have 0.095 states per eV and atom at the Fermi level.", "The resistivity times λ is 30.4 × 10⁻¹⁶ Ω m² along a, 28000 along b and 37000 along c, with a harmonic mean of 91.1. A product of over 999 isn't given as a value, since it is only rough, and the k-mesh's noise can make it far too low.", "A plasma frequency under 0.2 eV may be mostly the k-mesh's noise.", "Its free electrons move almost only along one direction. Such a metal often opens a gap by a Peierls distortion, which needs a larger cell or less symmetry than the relaxation allows.", "The remaining notes are on the crystal's structure and ground state.", "The crystal's relaxation began in space group Immm with 11 atoms in the primitive cell, and didn't keep that symmetry.", "The ground state's Fermi level lies about 0.8 eV above a gap of about 0.6 eV, with 2 electrons between them for every 22 atoms.", "The crystal comes out as a metal with its U, which suits insulators: a U favours moments, and an order of charges or orbitals that would open a gap can be missed."]}, "run_times": {"this_property": ["r²SCAN+U+rVV10 single point with band energies, 5 runs (22 atoms, 180 k-points, spin-polarised): from 61 s (bands at 43 k-points) to 3.4 min (bands at 314 k-points) on 16 vCPUs (AMD EPYC), summing to 12 min.", "BoltzTraP2, band interpolation and Boltzmann transport, 3 runs (22 atoms, 8 bands): from 3 s (125 irreducible k-points) to 4 s (314 irreducible k-points) on 4 vCPUs (AMD EPYC), summing to 11 s.", "Together these used 3.3 vCPU-hours."]}}